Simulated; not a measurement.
{"formula": "Mg2Rh3Sn", "space_group": "P-3m1", "property": "Bader charges", "method": {"name": "r²SCAN, with Bader's analysis of the density", "program": "our DFT code", "known_error": "In our tests on over 100 crystals, our DFT code's and VASP's mean charges of an element differed by 0.01 e in the median, and by about 0.3 e at most, in perchlorates, where our DFT code's match a calculation with all the electrons."}, "notes": ["Sites are numbered by element in the order of the structure's list, and are given only where an element's atoms differ by 0.05 e or more.", "A Bader charge is not an oxidation state: in a salt it's usually smaller, and in an alloy it also counts how the atoms share the space.", "Our own script averages the atoms' charges, and gives any maximum of the density on a bond between two like atoms of a non-metal or metalloid to those atoms.", "Electrons between the atoms, as in an electride, count as an atom's unless the density has a maximum there.", "The values leave out spin–orbit coupling."], "structure": {"cell": {"a": 4.425, "c": 5.389}, "sites": [["Mg", "2d", "1/3", "2/3", 0.1554], ["Rh", "1a", 0, 0, 0], ["Rh", "2d", "1/3", "2/3", 0.6608], ["Sn", "1b", 0, 0, 0.5]], "relaxed_in": "r²SCAN", "starting_structure": "a calculated one from the Open Quantum Materials Database"}, "values": {"mean_charges_e": {"Mg": 1.6, "Rh": -1.25, "Sn": 0.55}, "charges_of_unlike_sites_e": {"Rh1": -1.38, "Rh2": -1.18}, "mean_basin_volumes_Å3": {"Mg": 5.1, "Rh": 21.6, "Sn": 16.2}}, "ground_state": {"method": "r²SCAN", "program": "our DFT code", "energy_above_hull_meV_per_atom": 0, "magnetic_order": "none"}, "run_times": {"this_property": ["Our DFT code, r²SCAN single point with Bader charges (6 atoms, 972 k-points): 15 s on 4 vCPUs (AMD EPYC)."]}}